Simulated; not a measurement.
{"formula": "Y2NiSb", "space_group": "Amm2", "property": "Mössbauer parameters", "of": {"nucleus": "121Sb"}, "method": {"name": "r²SCAN", "program": "dft", "known_error": "In our tests its isomer shifts missed 16 measured ones by 0.5 mm/s on average, and its quadrupole couplings missed 83 measured ones of various elements, three of them Sb's, by 10% in the median."}, "notes": ["The parameters are for atoms at rest. Velocities are for the γ ray of 37.13 keV. The coupling is eQVzz, for the ground level's tabulated quadrupole moment Q of −543 mb (Stone, IAEA, INDC(NDS)-0833, 2021).", "The isomer shift is against InSb, from the density at the nucleus by a straight line that is fitted to the measured shifts of 16 sites. In our tests that line put InSb itself at +0.47 mm/s, and not at zero. How well it ranks similar crystals hasn't been tested.", "Spin–orbit coupling is left out, which can move the gradients at and beside Sb. In our tests it moved some heavy elements' by next to nothing, and Bi's in Bi₂Se₃ by over half."], "caution": "The crystal's structure or ground state is in some doubt; see the notes after the results.", "structure": {"cell": {"a": 4.166, "b": 4.154, "c": 11.06}, "sites": [["Y", "2a", 0, 0, 0], ["Y", "2b", 0.5, 0, 0.2915], ["Ni", "2a", 0, 0, 0.7407], ["Sb", "2b", 0.5, 0, 0.582]], "relaxed_in": "r²SCAN", "starting_structure": "a calculated one from the Alexandria database"}, "values": {"sites": {"Sb": {"isomer_shift_mm_per_s": 2.0, "quadrupole_coupling_mm_per_s": 2.8, "Vzz_1e21_V_per_m2": -6.39, "asymmetry": 0.28, "Vzz_axis": "along b"}}}, "ground_state": {"method": "r²SCAN", "program": "dft", "energy_above_hull_meV_per_atom": 89, "magnetic_order": "none"}, "notes_on_the_results": {"notes": ["By Löwdin's projections, Sb's valence shell holds 1.48 s and 4.00 p electrons, of which the p orbital along the axis of Vzz holds 1.34 electrons, and the two across it 1.33 each on average. These counts move charge from anions to cations, so they compare only between sites with like neighbours, and to about 0.03 electron. In our tests an imbalance of under 0.2 electron followed the gradient poorly. In a few test crystals an s electron was worth about −19 mm/s of shift, and a p electron +1.", "The remaining notes are on the crystal's structure and ground state.", "Another structure of this formula, one built by analogy with a form of La₂NiSb, in space group Pnma, lies 83 meV per atom below the crystal."]}, "run_times": {"this_property": ["r²SCAN single point with electric field gradients, 2 runs (4 atoms): 59 s (4,200 k-points) and 72 s (11,172 k-points) on 16 vCPUs (Intel Xeon).", "r²SCAN single point (4 atoms, 2,160 k-points): 96 s on 4 vCPUs (Intel Xeon).", "Together these used 41 vCPU-minutes."]}}